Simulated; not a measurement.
{"formula": "BaNi5Ge3", "space_group": "Cmcm", "property": "Bader charges", "method": {"name": "r²SCAN, with Bader's analysis of the density", "program": "our DFT code", "known_error": "In our tests on over 100 crystals, our DFT code's and VASP's mean charges of an element differed by 0.01 e in the median, and by about 0.3 e at most, in perchlorates, where our DFT code's match a calculation with all the electrons."}, "notes": ["Sites are numbered by element in the order of the structure's list, and are given only where an element's atoms differ by 0.05 e or more.", "A Bader charge is not an oxidation state: in a salt it's usually smaller, and in an alloy it also counts how the atoms share the space.", "Our own script averages the atoms' charges, and gives any maximum of the density on a bond between two like atoms of a non-metal or metalloid to those atoms.", "Electrons between the atoms, as in an electride, count as an atom's unless the density has a maximum there."], "values": {"mean_charges_e": {"Ba": 1.24, "Ni": -0.16, "Ge": -0.15}, "charges_of_unlike_sites_e": {"Ni1": -0.09, "Ni2": -0.15, "Ni3": -0.19, "Ge1": -0.2, "Ge2": -0.12}, "mean_basin_volumes_Å3": {"Ba": 23.7, "Ni": 13.3, "Ge": 16.5}}, "structure": {"cell": {"a": 3.778, "b": 12.234, "c": 12.091}, "sites": [["Ba", "4c", 0, 0.1687, 0.25], ["Ni", "4a", 0, 0, 0], ["Ni", "8f", 0, 0.1915, 0.5628], ["Ni", "8f", 0, 0.4495, 0.1434], ["Ge", "4c", 0, 0.8967, 0.25], ["Ge", "8f", 0, 0.38, 0.5356]], "relaxed_in": "r²SCAN", "starting_structure": "a calculated one from the Alexandria database"}, "ground_state": {"method": "r²SCAN", "program": "our DFT code", "energy_above_hull_meV_per_atom": 3, "magnetic_order": "none"}, "run_times": {"this_property": ["Our DFT code, r²SCAN single point with Bader charges (18 atoms, 324 k-points): 30 s on 16 vCPUs (AMD EPYC)."]}}